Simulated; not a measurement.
{"formula": "Pd3P2S8", "space_group": "P-3m1", "property": "point defect", "of": {"defect": "As on S's site", "site": ["S", "6i", 0.1794, 0.8206, 0.1872]}, "method": {"name": "r²SCAN+rVV10 supercell at one k-point, searched from several starting structures in PBEsol, corrected for its size, and set against HSE06's band edges", "program": "VASP 6.6.1, with our DFT code for the band edges and the permittivity, and pydefect 0.10.1 for the correction", "known_error": "Twenty-four acceptors' levels were 0.26 eV from measured ones on average, and mostly too deep; formation energies were 0.5 eV off for Schottky and Frenkel pairs, nearly all in halides, and a like calculation of neutral oxygen vacancies was 0.8 eV off."}, "notes": ["Only the nearest neighbours are listed, so longer bonds may be left out. In such a compound of Pd, HSE06's gap may be too wide as well as too narrow, and the levels' depths err with it. The edges' error also passes into the formation energies of charged states, and of those with a shallow or localised carrier.", "The remaining notes are on the crystal's structure and ground state.", "The gap in r²SCAN+rVV10 is typically 20 to 30% too narrow, by our tests."], "caution": "Some of these results are doubtful; see the notes after them.", "values": {"host_band_gap_eV": 2.6, "stable_charges": [1, 0, -1], "transition_levels": [{"charges": "+1/0", "above_valence_band_eV": 0.65, "below_conduction_band_eV": 1.95}, {"charges": "0/-1", "above_valence_band_eV": 1.12, "below_conduction_band_eV": 1.48}], "formation_energy_with_fermi_level_at_valence_band_top_eV": {"+1": 0.91, "0": 1.56, "-1": 2.67}, "formation_energy_with_fermi_level_in_mid_gap_eV": 1.38, "growth_for_these_energies": {"favours_the_defect": "most", "chemical_potentials_from_elements_at_0_K_eV": {"As": -0.26, "S": -0.17}, "in_equilibrium_with": ["solid PdPS from the Materials Project", "solid AsPS₄ (structure by analogy)", "solid PdAsS from the Materials Project"]}, "unpaired_electrons": {"+1": 0, "0": 1, "-1": 0}, "capture_of_a_carrier": {"charge_before": 0, "captures": "electron", "zero_phonon_line_eV": 1.48, "relaxation_energy_eV": 0.33, "mean_phonon_energy_meV": 19, "huang_rhys_factor": 17.3, "classical_barrier_to_nonradiative_capture_eV": 0.98, "emission_peak_if_radiative_eV": 1.15, "emission_width_at_300_K_eV": 0.32}}, "structure": {"cell": {"a": 6.882, "c": 7.242}, "sites": [["Pd", "3e", 0.5, 0, 0], ["P", "2d", "1/3", "2/3", 0.3333], ["S", "2d", "1/3", "2/3", 0.5972], ["S", "6i", 0.1794, 0.8206, 0.1872]], "relaxed_in": "r²SCAN+rVV10", "starting_structure": "a measured one from the Crystallography Open Database"}, "ground_state": {"method": "r²SCAN+rVV10", "program": "our DFT code", "energy_above_hull_meV_per_atom": 0, "magnetic_order": "none"}, "notes_on_the_results": {"notes": ["Charges from +1 to −1 were calculated, in a supercell of 52 atoms whose images lie 10.0 Å apart. There, at one mean-value k-point, away from Γ, VASP relaxed nine defect structures with PBEsol, and then, with r²SCAN+rVV10, the best at each charge that the defect held. A relaxation stops, often at its first step in the second functional, once it is predicted to gain under 4 meV more in the first or 8 meV in the second, and that gain is counted. One that runs out of steps may have up to 50 meV left. The size correction (after Kumagai and Oba) uses a static permittivity of 6.9 to 8.1 by axis. Of two sites it is on the one that is lowest at a charge of −1, by 1.12 eV in PBEsol. Its other charges were started only there, and on another site its levels may differ.", "Aligned by the mean electrostatic potential, HSE06's valence-band top lies 0.57 eV below r²SCAN+rVV10's, and its conduction-band bottom 0.36 eV above r²SCAN+rVV10's, whose gap is 1.67 eV with the supercell's settings. Unless it is said below, a deep level stays put while those edges move, so its depth changes by that edge's shift.", "At a charge of −1, it has 1 P at 2.29 Å and 2 Pd at 2.44 Å, where S had 1 P at 2.12 Å and 2 Pd at 2.35 Å. At a charge of 0, with one unpaired electron and 65% of the atoms' spin on two Pd and one As, it has 1 P at 2.30 Å and 2 Pd at 2.46 Å, where S had 1 P at 2.12 Å and 2 Pd at 2.35 Å, and lies 0.3 Å off the site. At a charge of +1, it has 1 P at 2.31 Å and 2 Pd at 2.51 Å, where S had 1 P at 2.12 Å and 2 Pd at 2.35 Å, and lies 0.5 Å off the site.", "At a charge of 0 the defect can capture an electron from the conduction-band bottom, which frees 1.48 eV. The atoms then move, by 5.2 amu^½ Å in mass-weighted distance, and give 0.33 eV to phonons, so the emission peaks at 1.15 eV. Of that relaxation, 0.02 eV is the correction for the cell's size, mostly for the ions' polarisation beyond it. The motion and its forces are only those within the cell. By the forces that set off that motion, the phonons' mean energy is 19 meV, and so the Huang–Rhys factor is 17. That makes the band 0.19 eV wide at half its height in the cold, and 0.32 eV at 300 K. The two states' parabolas cross 0.98 eV up, which is the classical barrier to capture without light. Any error in HSE06's gap passes into these energies. Stiff modes rule the phonons' mean energy, so the Huang–Rhys factor is a lower bound. In our tests in GaN, this method's emission peaks were 0.15 to 0.9 eV too low."]}, "run_times": {"this_property": ["Our DFT code, r²SCAN single point, 2 runs (13 atoms): 10 s (48 k-points) and 12 s (144 k-points) on 4 vCPUs (AMD EPYC).", "Our DFT code, r²SCAN single point with band energies, 3 runs (13 atoms): from 9 s (48 k-points, bands at 19 k-points) to 13 s (48 k-points, bands at 40 k-points) on 4 vCPUs (AMD EPYC), summing to 33 s.", "Our DFT code, HSE06 single point (13 atoms, 48 k-points): 34 s on 16 vCPUs (AMD EPYC).", "Our DFT code, r²SCAN DFPT Γ-point phonons, permittivity and Born charges with their ground state (13 atoms, 4×4×4 k-mesh, further k-points of its own for the field's response): 40 s on 16 vCPUs (AMD EPYC).", "pydefect, finite-size charge corrections, 17 runs: 2 to 4 s each on 4 vCPUs (Intel Xeon), summing to 39 s.", "Its runs, timed or not, include those on the perfect crystal, and any on an element, but not those behind its hull of competing phases."]}}